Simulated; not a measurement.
{"formula": "Rb2SrU2O7", "space_group": "I4/mmm", "property": "effective masses", "method": {"name": "r²SCAN+U without spin–orbit coupling or phonons, as the bare bands' conductivity masses, averaged over each edge's carriers at 300 K", "program": "The DFT code and BoltzTraP2 26.3.1"}, "notes": ["A carrier's mass is the harmonic mean over directions.", "The distance to the next band is the least at one k-point, among the states within 0.1 eV of the edge.", "The moments are held in their order, which a real crystal may have lost at 300 K. Another order, even of nearly the same energy, can halve or double a heavy mass.", "Values are capped at 50 mₑ. A heavier mass is only rough, and the interpolation's noise can make it far too light.", "These masses can depend strongly on the U, and with the same U two codes differed by a quarter in one of our tests. Real carriers in such a crystal may hop as small polarons, which are left out.", "In reality an actinide's 5f bands are much changed by spin–orbit coupling and by correlation, which are left out, so the figures for any edge that is made of them are only a rough guide.", "The remaining notes are on the crystal's structure and ground state.", "The ground state's moments on uranium are the spins alone, without the orbital moments that spin–orbit coupling brings. The real moments on uranium, and their order, may be quite different, or they may vanish.", "In our tests on UO₂, CeO₂ and CeF₃, the gap in r²SCAN+U was about 1 to 3 eV too narrow (against the measured gaps in Chen and Kaltsoyannis, J. Phys. Chem. C 126, 11426, 2022; Lukens et al., Chemical Science, 2023; and Itoh et al., Journal of Luminescence, 2009).", "With spin–orbit coupling a gap in r²SCAN+U is usually too narrow, so it needn't be nearer the real one than the gap without.", "r²SCAN+U can choose the wrong magnetic order, or give one to a crystal that really has none."], "caution": "Some of these results are doubtful; see the notes after them.", "values": {"electron_mass_mₑ": 4.7, "electron_masses_by_direction_mₑ": {"in the ab plane": 3.2, "along c": "over 50"}, "electron_density_of_states_mass_mₑ": 12, "effective_density_of_conduction_states_at_300_K_per_cm3": 1.1e+21, "distance_to_the_next_conduction_band_of_its_spin_eV": 0.0, "hole_mass_mₑ": "over 50", "hole_masses_by_direction_mₑ": {"in the ab plane": "over 50", "along c": "over 50"}, "hole_density_of_states_mass_mₑ": 37, "effective_density_of_valence_states_at_300_K_per_cm3": 5.7e+21, "distance_to_the_next_valence_band_of_its_spin_eV": 0.0}, "structure": {"cell": {"a": 4.352, "c": 22.707}, "sites": [["Rb", "4e", 0, 0, 0.1928], ["Sr", "2a", 0, 0, 0], ["U", "4e", 0, 0, 0.4055], ["O", "2b", 0, 0, 0.5], ["O", "4e", 0, 0, 0.3177], ["O", "8g", 0, 0.5, 0.0823]], "relaxed_in": "r²SCAN+U (U = 1 eV on uranium)", "starting_structure": "a calculated one from the Alexandria database"}, "ground_state": {"method": "r²SCAN+U", "program": "dft", "energy_above_hull_meV_per_atom": 15, "magnetic_order": "antiferromagnetic"}, "notes_on_the_results": {"notes": ["Electrons: 3.16 mₑ in the ab plane and 620 along c, with a harmonic mean of 4.73. Their density-of-states mass, with all bands and valleys, is 12.1 mₑ. At the edge's own wavevector, the next band of its spin lies 0.01 eV higher. Among the states within 0.1 eV of the edge, that vertical distance falls to zero.", "Holes: 200 mₑ in the ab plane and over 39000 along c, with a harmonic mean of 290. Their density-of-states mass, with all bands and valleys, is 37.4 mₑ. Two bands of one spin meet at the edge, to within 5 meV.", "The magnetic cell is twice as large as the crystal's primitive cell. That folds the bands, so the next band can be the same one, brought from another wavevector."], "on_the_method": {"known_error": "We have no test on magnets or on bands as narrow as its electrons' and holes', whose masses depend strongly on the functional and the U, and whose real carriers often hop as small polarons."}}, "run_times": {"this_property": ["r²SCAN+U single point with band energies, 5 runs (24 atoms, 100 k-points, spin-polarised): from 64 s (bands at 35 k-points) to 7.0 min (bands at 320 k-points) on 16 vCPUs, summing to 16 min.", "BoltzTraP2, band interpolation and Boltzmann transport (24 atoms, 22 bands, 390 irreducible k-points): 6 s on 4 vCPUs (AMD EPYC).", "Together these used 4.3 vCPU-hours."]}}